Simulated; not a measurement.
{"formula": "Ti4CrPd3", "space_group": "P4/mmm", "property": "magnetocrystalline anisotropy and orbital moments", "method": {"name": "r²SCAN with spin–orbit coupling, in the projected form, by second variation, summed by tetrahedra", "program": "dft", "known_error": "On 20 ferromagnetic metals in our tests, given their measured structures and orders, it had the measured easy direction for 16 and the anisotropy constant within a factor of two for 10, but another order can reverse its sign. r²SCAN has no unique form for spins that can tilt. On 60 random magnets with small cells, in the DFT code but with smearing, older PAW data and coarser k-meshes, the spin–orbit part in its multicollinear form, which we trust less, differed from the projected form's by a median of 21%, and had the other sign for 6. In the projected form, second variation came within 10% of self-consistent runs for 56 of the 58 of those that had both."}, "notes": ["The anisotropy is for 0 K, and includes the dipolar energy. We haven't tested the orbital moments against measurements.", "An element's sites are numbered as they come in the structure.", "The remaining notes are on the crystal's structure and ground state.", "r²SCAN puts the magnetic metals Cr, Fe and Co too low in energy beside many of their compounds, so one that has been made can seem unstable, most of all where that element is among its competing phases.", "r²SCAN can give a metal moments that are too large, or that the real one lacks, and can choose the wrong order."], "caution": "The crystal's structure or ground state is in some doubt; see the notes after the results.", "values": {"anisotropy_constant_MJ_per_m3": -0.15, "anisotropy_energy_meV_per_magnetic_atom": -0.12, "easy_plane_at_right_angles_to": "c", "direction_is_clear_of_the_k_point_error": true, "field_that_turns_it_out_of_the_plane_T": 1.4, "spin_magnetisation_T": 0.29, "orbital_moments_μB": {"spins along c": {"Ti1": -0.001, "Ti2": -0.01, "Cr": -0.011, "Pd1": 0.001, "Pd2": 0.001}, "spins along a": {"Ti1": -0.002, "Ti2": 0.0, "Cr": -0.009, "Pd1": -0.007, "Pd2": 0.003}}}, "structure": {"cell": {"a": 2.942, "c": 14.122}, "sites": [["Ti", "2g", 0, 0, 0.111], ["Ti", "2g", 0, 0, 0.3696], ["Cr", "1c", 0.5, 0.5, 0], ["Pd", "1d", 0.5, 0.5, 0.5], ["Pd", "2h", 0.5, 0.5, 0.2363]], "relaxed_in": "r²SCAN", "starting_structure": "a calculated one from the Alexandria database"}, "ground_state": {"method": "r²SCAN", "program": "dft", "energy_above_hull_meV_per_atom": 41, "magnetic_order": "ferromagnetic", "kind_of_order_is_decided_in_this_method": false}, "notes_on_the_results": {"notes": ["Spin–orbit coupling is added to the collinear state by second variation. In r²SCAN the spin moments within atomic spheres are Ti1 −0.43, Ti2 0.83, Cr 1.79, Pd1 0.06, Pd2 0.04 μB. The magnetic atoms are taken to be those of Cr.", "The spins lie in the plane at right angles to c. Along c they cost 0.118 meV per magnetic atom more, so K = −0.154 MJ/m³, to within about 0.026 from the k-points and how they are summed.", "In meV per magnetic atom, the energy along a less that along c is made of −0.065 from spin–orbit coupling in second variation with smearing, −0.008 from removing the smearing and −0.045 from the dipolar fields between the atoms (without a sample's shape). Half the change in each element's spin–orbit energy is Ti +0.029, Cr +0.019, Pd −0.117. That splits what two elements cause together equally between them, and would add up to the first part if second order were exact.", "Orbital moments are means over a site's atoms, projected on orthogonalised (Löwdin) atomic orbitals, in second variation, and positive where parallel to the atom's spin.", "As a magnet it has no easy axis, and so no magnetic hardness.", "The dipolar part is summed over the spin density of the run without spin–orbit coupling. It leaves out each atom's field on itself, taking an atom to be all the points that lie nearest to it. With touching spheres as the atoms, it would be −0.046 meV per magnetic atom, in place of −0.045.", "In its projected form, r²SCAN sees the spin density only along the direction that is being tested, so a tilt of the spins away from that direction has no exchange field.", "The finest k-mesh has 4,056 points. The directions' energies are summed on it by tetrahedra, which have no smearing but converge more slowly with the k-mesh. The density, the spin and orbital moments and the elements' shares have a Gaussian smearing of 0.1 eV. The PAW data and the cutoff, of 528 eV, are the defaults of the DFT code.", "The remaining notes are on the crystal's structure and ground state.", "The magnetic order is undecided, since the lowest states are too close to rank with confidence."]}, "run_times": {"this_property": ["r²SCAN single point (8 atoms, 507 k-points, spin-polarised): 27 s on 4 vCPUs (Intel Xeon).", "NumPy and SciPy, dipolar sum over the spin density: 4 s on 4 vCPUs (Intel Xeon).", "r²SCAN single point with force-theorem magnetic anisotropy, continued from the converged state (8 atoms, 507 k-points, 4,056-point k-mesh for the non-self-consistent bands, spin-polarised): 6.5 min on 4 vCPUs (Intel Xeon).", "Together these used 28 vCPU-minutes."]}}